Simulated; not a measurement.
{"formula": "Y4MgAu5", "space_group": "P4/mmm", "property": "Bader charges", "method": {"name": "r²SCAN, with Bader's analysis of the density", "program": "our DFT code", "known_error": "In our tests on over 100 crystals, our DFT code's and VASP's mean charges of an element differed by 0.01 e in the median, and by about 0.3 e at most, in perchlorates, where our DFT code's match a calculation with all the electrons."}, "notes": ["Sites are numbered by element in the order of the structure's list, and are given only where an element's atoms differ by 0.05 e or more.", "A Bader charge is not an oxidation state: in a salt it's usually smaller, and in an alloy it also counts how the atoms share the space.", "Our own script averages the atoms' charges, and gives any maximum of the density on a bond between two like atoms of a non-metal or metalloid to those atoms.", "Electrons between the atoms, as in an electride, count as an atom's unless the density has a maximum there.", "The values leave out spin–orbit coupling."], "structure": {"cell": {"a": 3.537, "c": 17.61}, "sites": [["Y", "2g", 0, 0, 0.1885], ["Y", "2g", 0, 0, 0.3966], ["Mg", "1a", 0, 0, 0], ["Au", "1d", 0.5, 0.5, 0.5], ["Au", "2h", 0.5, 0.5, 0.0883], ["Au", "2h", 0.5, 0.5, 0.2941]], "relaxed_in": "r²SCAN", "starting_structure": "a calculated one from the Alexandria database"}, "values": {"mean_charges_e": {"Y": 1.74, "Mg": 1.56, "Au": -1.71}, "charges_of_unlike_sites_e": {"Au1": -1.75, "Au2": -1.7, "Au3": -1.69}, "mean_basin_volumes_Å3": {"Y": 15.4, "Mg": 6.5, "Au": 30.5}}, "ground_state": {"method": "r²SCAN", "program": "our DFT code", "energy_above_hull_meV_per_atom": 54, "magnetic_order": "none"}, "run_times": {"this_property": ["Our DFT code, r²SCAN single point with Bader charges (10 atoms, 392 k-points): 39 s on 4 vCPUs (Intel Xeon)."]}}